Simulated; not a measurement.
{"formula": "YInTeO6", "space_group": "P312", "property": "electric field gradients and quadrupole couplings", "method": {"name": "r²SCAN", "program": "dft", "known_error": "In our tests on 74 crystals, 83 quadrupole couplings of various elements lay typically 10% from the measured ones, and within 25% four times in five, though small ones can be far off."}, "notes": ["The gradients are for atoms at rest. Vzz is the tensor's principal value of largest size. A coupling is the size of eQVzz/h, for the isotope's tabulated quadrupole moment Q (Stone, IAEA, INDC(NDS)-0833, 2021).", "Spin–orbit coupling is left out, which can move the gradients at and beside In and Te. In our tests it moved some heavy elements' by next to nothing, and Bi's in Bi₂Se₃ by over half.", "The remaining notes are on the crystal's structure and ground state.", "The gap in r²SCAN is typically 20 to 30% too narrow, by our tests."], "structure": {"cell": {"a": 5.337, "c": 4.815}, "sites": [["Y", "1a", 0, 0, 0], ["In", "1d", "1/3", "2/3", 0.5], ["Te", "1f", "2/3", "1/3", 0.5], ["O", "6l", 0.3691, 0.0316, 0.7257]], "relaxed_in": "r²SCAN", "starting_structure": "a calculated one from the Alexandria database"}, "values": {"sites": {"Y": {"Vzz_1e21_V_per_m2": -1.6, "asymmetry": 0.0}, "In": {"Vzz_1e21_V_per_m2": 7.37, "asymmetry": 0.0, "Vzz_axis": "along c", "isotope": "115In", "quadrupole_coupling_size_MHz": 138, "highest_NQR_line_MHz": 22.9}, "Te": {"Vzz_1e21_V_per_m2": 1.97, "asymmetry": 0.0}, "O": {"Vzz_1e21_V_per_m2": 10.4, "asymmetry": 0.75, "isotope": "17O", "quadrupole_coupling_size_MHz": 6.45, "highest_NQR_line_MHz": 1.78}}}, "ground_state": {"method": "r²SCAN", "program": "dft", "energy_above_hull_meV_per_atom": 41, "magnetic_order": "none"}, "notes_on_the_results": {"notes": ["By Löwdin's projections, In's p orbital along the axis of Vzz holds 0.38 electrons, and the two across it 0.41 each on average. These counts move charge from anions to cations, so they compare only between sites with like neighbours, and to about 0.03 electron. In our tests an imbalance of under 0.2 electron followed the gradient poorly."]}, "run_times": {"this_property": ["r²SCAN single point with electric field gradients (9 atoms, 392 k-points): 11 s on 4 vCPUs (AMD EPYC).", "r²SCAN single point (9 atoms, 392 k-points): 12 s on 4 vCPUs (AMD EPYC).", "Together these used 92 vCPU-seconds."]}}